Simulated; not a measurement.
{"material": "amorphous SiO₂/largely crystalline HfO₂ with an oxide layer of 75% Ac and 25% Ga", "family": "dipole layers between amorphous silica and largely crystalline hafnia", "design": {"dopant": "Ac", "codopant": "Ga", "share": 25}, "added_cations_1e14_per_cm2": {"Ac": 5.44, "Ga": 1.81}, "method": "Learned potentials made this structure. NEP89 quenched the two films, and PET-MAD relaxed them, and then, with every mass set to 25 u, melted the middle of the stack at 5000 K, held it at 3200 K for 4.5 ps, cooled it to 1400 K in 9 ps and then to 100 K, and relaxed it. r²SCAN at 500 eV (PAW, Γ point, dipole correction) then relaxed it for up to 12 steps, towards 0.12 eV/Å. Atoms tagged 0 stayed where the potentials put them, and those tagged 2 moved as one body. The undoped stacks' and crystalline oxides' values were calculated beforehand in the DFT code, with the same PAW files. A threshold shift is the vacuum step of a blank, which is the same stack with a layer of HfO₂, less this stack's.", "check_against_measurements": "This method missed its check: for six elements, differences between mean shifts were 0.32 V off, where 0.25 was allowed and predicting no change gives 0.44. That supports a large change's direction, and not its size. The other quantities are unchecked. No measured shift was compared for Ac. No measured shift was compared for Ga.", "limits": "There is no silicon channel, gate metal or fixed charge, and the layer was put at the interface by hand. The potentials have no explicit long-range electrostatics. PET-MAD's energies favour large dipoles more than r²SCAN's do, so it probably exaggerates differences between layers. The slab's free faces can set its gap. The melt's height is fixed by an assumed volume for each oxide, which the added thickness mostly repeats.", "note": "This is one small glass. Its step scatters from glass to glass by 0.6 to 1.2 V, depending on the layer, so only the mean of many is a prediction. A state's shares are as the DFT code divides it among the atoms, and another division would give other shares.", "zero_of_the_shifts": "The blank only adds HfO₂ to HfO₂, which should shift nothing, yet its vacuum step lies 0.26 ± 0.05 V from that of the stack with no layer, for an unknown cause. So the zero of these shifts is unsure by about that much, and those from the blank were mostly more negative than the measured ones.", "threshold_shift_of_all_cells_V": {"mean": -0.491, "standard_error": 0.072, "cells": 126, "mean_from_the_stack_with_no_layer": -0.238}, "r2SCAN": {"vacuum_step_hafnia_less_silica_eV": -1.244, "slab_gap_eV": 4.123, "highest_filled_state_shares": {"Si": 0.0, "O": 0.96, "Hf": 0.04, "Ac": 0.0, "Ga": 0.0}, "lowest_empty_state_shares": {"Si": 0.03, "O": 0.56, "Hf": 0.3, "Ac": 0.07, "Ga": 0.04}, "threshold_shift_V": -0.357, "largest_force_left_eV_per_angstrom": 0.068, "dopants": {"Ac": {"effective_coordination_number": 5.5, "oxygen_bond_angstrom": 2.558, "share_of_its_oxygens_on_Si": 0.29, "share_of_its_oxygens_on_Hf": 0.64}, "Ga": {"effective_coordination_number": 3.81, "oxygen_bond_angstrom": 1.86, "share_of_its_oxygens_on_Si": 0.38, "share_of_its_oxygens_on_Hf": 0.25}}, "Si_O_Si_bridges": 42, "oxygens_on_one_Si": 13, "O_O_bonds": 0}, "structure_from_the_learned_potentials": {"cell_angstrom": [10.5, 10.5, 30.0], "elements": "Si Si Si Si O Si O O O O O O O O Si O Si O O O O Si Si O Si O Si Si O Si O Si O O Si O O Si Si O Si O O O Si O Si O O O O O O O O Si O O O Si O O O O O O Si O O O Si O O O O Hf Hf Hf O O Hf O Hf O Hf O O Hf O O Hf Hf O O Hf Hf O O Hf Hf O O O O Hf O O Hf O Hf O O Hf O O O O O O O Hf O O O O Hf Hf O O O O O Hf Hf O O O O O O O O Hf Hf O Ac O Ac Ac O Ga O O O O O Ac O Ga O Ac O Ac O", "tags": "10110101010010101001100110010000001010010001110011011111001011010101111012222222211112211112212111111122111221212121221211121121221112221212222211111111111111111111", "positions_angstrom": [[7.407, 1.05, 9.824], [0.029, 0.477, 6.428], [5.147, 2.844, 12.32], [1.296, 0.985, 10.018], [0.359, 4.674, 5.788], [7.186, 1.065, 12.878], [9.82, 3.483, 7.81], [1.542, 1.982, 15.35], [0.684, 6.24, 7.998], [10.349, 3.914, 14.679], [0.181, 1.954, 5.776], [3.672, 9.9, 8.08], [9.975, 7.63, 10.243], [10.15, 7.222, 5.799], [4.455, 3.961, 9.695], [7.643, 7.976, 5.877], [10.276, 6.324, 9.366], [6.54, 6.491, 7.675], [8.519, 3.264, 5.508], [6.804, 0.891, 11.307], [0.637, 9.991, 9.741], [5.299, 6.483, 8.687], [2.772, 0.63, 7.478], [6.535, 2.574, 13.13], [0.659, 3.206, 15.944], [7.267, 3.893, 7.73], [9.726, 9.904, 8.948], [1.86, 4.816, 11.159], [4.418, 3.445, 8.179], [9.18, 8.419, 6.304], [9.658, 9.838, 5.628], [4.358, 3.107, 6.609], [4.987, 6.878, 5.597], [2.139, 1.494, 8.706], [3.758, 5.588, 13.156], [1.559, 10.446, 6.636], [8.05, 2.566, 9.592], [0.732, 6.16, 6.368], [6.57, 6.749, 6.087], [5.293, 8.092, 9.195], [3.713, 6.039, 6.259], [9.44, 8.628, 7.923], [3.912, 6.239, 7.863], [5.268, 2.991, 10.703], [4.96, 9.704, 9.126], [4.144, 1.59, 12.576], [8.556, 4.02, 8.685], [9.779, 0.637, 7.872], [4.451, 4.158, 12.916], [2.725, 5.288, 14.491], [2.232, 6.563, 5.866], [0.286, 2.007, 10.656], [5.276, 5.38, 9.849], [3.712, 3.558, 16.996], [8.762, 0.888, 13.089], [3.158, 4.942, 16.195], [7.074, 5.351, 5.437], [8.817, 5.601, 9.008], [6.36, 10.439, 13.661], [9.993, 3.36, 6.199], [0.602, 5.327, 10.349], [1.27, 4.01, 12.449], [3.708, 4.437, 5.911], [2.184, 0.552, 11.375], [3.584, 1.677, 6.52], [2.679, 5.988, 11.984], [7.146, 3.866, 6.105], [2.927, 4.043, 10.234], [6.217, 0.292, 8.875], [8.547, 10.323, 9.964], [3.681, 0.177, 11.893], [5.812, 2.971, 5.875], [0.03, 2.854, 19.809], [0.726, 6.717, 24.51], [7.729, 6.717, 24.503], [4.228, 0.098, 23.033], [5.978, 2.763, 24.133], [7.728, 0.1, 23.034], [5.978, 4.233, 22.74], [9.48, 6.762, 22.548], [9.477, 2.762, 24.14], [5.856, 0.074, 18.905], [1.014, 6.462, 17.9], [7.718, 5.452, 20.852], [0.835, 9.707, 18.899], [5.979, 6.761, 22.547], [9.479, 4.234, 22.749], [4.875, 7.286, 16.838], [4.119, 9.025, 17.515], [7.387, 4.078, 17.309], [5.6, 8.572, 13.478], [7.729, 5.348, 23.03], [7.724, 3.91, 24.56], [0.691, 6.042, 20.957], [0.728, 5.35, 23.036], [9.027, 3.607, 18.434], [7.878, 2.439, 19.619], [7.562, 7.82, 19.923], [5.481, 4.185, 17.812], [4.067, 9.714, 19.37], [4.267, 5.423, 20.972], [10.052, 2.756, 17.009], [2.475, 1.514, 22.55], [2.477, 9.486, 22.749], [9.473, 1.26, 20.45], [9.628, 0.245, 18.671], [2.879, 6.467, 16.875], [0.726, 0.1, 23.036], [5.98, 1.51, 22.55], [5.996, 6.646, 20.445], [2.474, 6.764, 22.552], [9.745, 5.462, 18.662], [4.228, 5.349, 23.032], [0.61, 0.064, 20.832], [4.23, 6.715, 24.506], [4.475, 10.075, 10.639], [9.477, 9.485, 22.744], [4.229, 3.908, 24.559], [5.093, 2.965, 19.386], [5.979, 9.482, 22.743], [6.124, 1.455, 20.359], [7.726, 0.269, 20.945], [5.346, 5.998, 18.605], [0.727, 1.468, 24.511], [0.133, 6.846, 16.151], [9.311, 6.664, 20.354], [2.478, 2.762, 24.136], [6.845, 7.347, 16.868], [7.726, 9.159, 24.561], [0.725, 9.16, 24.561], [2.498, 0.438, 18.794], [2.214, 5.188, 19.114], [2.668, 6.581, 20.486], [2.477, 8.013, 24.137], [4.229, 9.157, 24.56], [0.728, 3.91, 24.563], [0.822, 9.581, 14.093], [7.728, 1.467, 24.51], [3.723, 9.614, 13.091], [4.227, 1.466, 24.505], [2.478, 4.235, 22.747], [9.477, 1.513, 22.554], [5.978, 8.011, 24.133], [9.477, 8.011, 24.134], [4.294, 0.578, 20.895], [2.517, 2.764, 19.941], [4.422, 8.006, 20.394], [9.518, 8.606, 12.32], [0.422, 1.765, 13.018], [4.828, 6.727, 13.24], [0.824, 5.259, 13.812], [4.856, 5.368, 15.994], [7.465, 7.782, 13.307], [10.206, 6.619, 13.469], [10.098, 7.96, 18.886], [1.157, 9.422, 16.879], [8.294, 6.404, 15.247], [1.504, 4.479, 16.56], [0.096, 8.677, 15.55], [2.088, 8.01, 19.162], [7.838, 9.26, 17.963], [8.805, 8.751, 15.723], [2.92, 10.287, 15.554], [4.87, 8.52, 15.245]]}, "structure_after_r2SCAN": {"cell_angstrom": [10.5, 10.5, 30.0], "elements": "Si Si Si Si O Si O O O O O O O O Si O Si O O O O Si Si O Si O Si Si O Si O Si O O Si O O Si Si O Si O O O Si O Si O O O O O O O O Si O O O Si O O O O O O Si O O O Si O O O O Hf Hf Hf O O Hf O Hf O Hf O O Hf O O Hf Hf O O Hf Hf O O Hf Hf O O O O Hf O O Hf O Hf O O Hf O O O O O O O Hf O O O O Hf Hf O O O O O Hf Hf O O O O O O O O Hf Hf O Ac O Ac Ac O Ga O O O O O Ac O Ga O Ac O Ac O", "tags": "10110101010010101001100110010000001010010001110011011111001011010101111012222222211112211112212111111122111221212121221211121121221112221212222211111111111111111111", "positions_angstrom": [[7.404, 1.056, 9.834], [0.029, 0.477, 6.428], [5.166, 2.897, 12.316], [1.299, 1.032, 10.049], [0.359, 4.674, 5.788], [7.218, 1.128, 12.891], [9.82, 3.483, 7.81], [1.774, 2.304, 15.409], [0.684, 6.24, 7.998], [10.536, 4.177, 14.747], [0.181, 1.954, 5.776], [3.672, 9.9, 8.08], [9.976, 7.685, 10.198], [10.15, 7.222, 5.799], [4.457, 3.968, 9.691], [7.643, 7.976, 5.877], [10.277, 6.347, 9.373], [6.54, 6.491, 7.675], [8.519, 3.264, 5.508], [6.813, 0.886, 11.326], [0.627, 10.04, 9.756], [5.299, 6.483, 8.687], [2.772, 0.63, 7.478], [6.576, 2.65, 13.089], [0.912, 3.538, 16.003], [7.267, 3.893, 7.73], [9.726, 9.904, 8.948], [1.92, 4.913, 11.163], [4.418, 3.445, 8.179], [9.18, 8.419, 6.304], [9.658, 9.838, 5.628], [4.358, 3.107, 6.609], [4.987, 6.878, 5.597], [2.139, 1.494, 8.706], [3.913, 5.731, 13.069], [1.559, 10.446, 6.636], [8.049, 2.578, 9.601], [0.732, 6.16, 6.368], [6.57, 6.749, 6.087], [5.292, 8.102, 9.185], [3.713, 6.039, 6.259], [9.44, 8.628, 7.923], [3.912, 6.239, 7.863], [5.255, 2.984, 10.69], [4.97, 9.718, 9.113], [4.155, 1.645, 12.599], [8.556, 4.02, 8.685], [9.779, 0.637, 7.872], [4.506, 4.238, 12.892], [2.961, 5.576, 14.476], [2.232, 6.563, 5.866], [0.322, 2.074, 10.706], [5.296, 5.377, 9.84], [3.961, 3.976, 17.078], [8.798, 0.954, 13.073], [3.402, 5.322, 16.221], [7.074, 5.351, 5.437], [8.817, 5.601, 9.008], [6.359, 10.593, 13.763], [9.993, 3.36, 6.199], [0.631, 5.392, 10.375], [1.394, 4.161, 12.501], [3.708, 4.437, 5.911], [2.212, 0.591, 11.376], [3.584, 1.677, 6.52], [2.805, 6.096, 11.904], [7.146, 3.866, 6.105], [2.933, 4.09, 10.216], [6.226, 0.308, 8.862], [8.535, 10.327, 9.944], [3.712, 0.229, 11.868], [5.812, 2.971, 5.875], [0.316, 3.344, 19.861], [1.04, 7.261, 24.569], [8.043, 7.26, 24.562], [4.543, 0.642, 23.091], [6.292, 3.306, 24.192], [8.042, 0.644, 23.093], [6.292, 4.777, 22.799], [9.794, 7.305, 22.606], [9.791, 3.306, 24.198], [6.178, 0.611, 18.944], [1.295, 6.954, 17.953], [8.028, 5.954, 20.93], [1.158, 10.191, 18.936], [6.294, 7.304, 22.606], [9.793, 4.777, 22.807], [5.116, 7.682, 16.918], [4.574, 9.539, 17.491], [7.698, 4.567, 17.345], [5.718, 8.668, 13.445], [8.043, 5.891, 23.088], [8.038, 4.454, 24.619], [1.002, 6.575, 21.026], [1.043, 5.893, 23.094], [9.332, 4.083, 18.505], [8.181, 2.932, 19.677], [7.866, 8.286, 19.924], [5.767, 4.618, 17.825], [4.401, 10.211, 19.368], [4.577, 5.94, 21.046], [10.315, 3.14, 17.109], [2.789, 2.057, 22.609], [2.791, 10.03, 22.808], [9.785, 1.735, 20.491], [9.934, 0.698, 18.739], [3.119, 6.852, 16.887], [1.04, 0.644, 23.094], [6.294, 2.054, 22.608], [6.308, 7.125, 20.478], [2.788, 7.308, 22.61], [10.036, 5.946, 18.725], [4.542, 5.892, 23.09], [0.949, 0.596, 20.889], [4.544, 7.258, 24.564], [4.491, 10.142, 10.601], [9.791, 10.028, 22.802], [4.543, 4.451, 24.617], [5.396, 3.453, 19.437], [6.293, 10.026, 22.802], [6.439, 1.96, 20.404], [8.034, 0.783, 21.019], [5.635, 6.405, 18.666], [1.042, 2.011, 24.569], [0.4, 7.289, 16.215], [9.616, 7.163, 20.391], [2.792, 3.306, 24.194], [7.068, 7.809, 16.904], [8.041, 9.702, 24.619], [1.039, 9.704, 24.62], [2.822, 0.901, 18.831], [2.494, 5.698, 19.175], [2.977, 7.074, 20.523], [2.791, 8.556, 24.196], [4.543, 9.701, 24.618], [1.042, 4.454, 24.622], [1.029, 9.99, 14.134], [8.042, 2.011, 24.568], [3.828, 9.652, 13.038], [4.541, 2.009, 24.563], [2.792, 4.778, 22.805], [9.792, 2.057, 22.612], [6.293, 8.554, 24.192], [9.791, 8.555, 24.192], [4.614, 1.054, 20.941], [2.838, 3.186, 20.013], [4.78, 8.509, 20.394], [9.692, 8.77, 12.33], [0.466, 1.929, 13.136], [5.035, 6.826, 13.011], [1.028, 5.466, 13.838], [5.114, 5.752, 16.036], [7.624, 8.002, 13.388], [10.442, 6.846, 13.51], [10.445, 8.444, 18.978], [1.461, 9.822, 16.934], [8.556, 6.741, 15.368], [1.75, 4.846, 16.552], [0.351, 9.117, 15.618], [2.452, 8.52, 19.202], [8.101, 9.758, 17.938], [9.066, 9.178, 15.75], [3.24, 10.62, 15.471], [4.889, 8.574, 15.157]]}, "run_times": ["melt and quench of 2 cells with the learned potential PET-MAD, 64 runs (164 atoms): 3,773 to 7,438 s each on 4 vCPUs (AMD EPYC).", "r²SCAN relaxation, 128 runs (164 atoms): 340 to 8,489 s each on 16 vCPUs (AMD EPYC, Intel Xeon).", "HSE06 single point, 4 runs (164 atoms): 819 to 1,460 s each on 16 vCPUs (AMD EPYC)."]}